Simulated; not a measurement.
{"formula": "C13H12N4O3S", "space_group": "P2_1/m", "property": "effective masses", "method": {"name": "r²SCAN+rVV10 without spin–orbit coupling or phonons, as the bare bands' conductivity masses, averaged over each edge's carriers at 300 K", "program": "The DFT code and BoltzTraP2 26.3.1"}, "notes": ["A carrier's mass is the harmonic mean over directions.", "The distance to the next band is the least at one k-point, among the states within 0.1 eV of the edge.", "A density-of-states mass gives the effective density of states at 300 K, and can lie under the conductivity mass where a band isn't parabolic.", "Values are capped at 50 mₑ. A heavier mass is only rough, and the interpolation's noise can make it far too light.", "Coordinates of k are in the reciprocal axes of the conventional cell."], "caution": "The crystal's structure or ground state is in some doubt; see the notes after the results.", "structure": {"cell": {"a": 8.134, "b": 6.435, "c": 12.414, "beta": 98.02}, "sites": [["C", "2e", 0.0187, 0.25, 0.0122], ["C", "2e", 0.0243, 0.25, 0.3714], ["C", "2e", 0.0566, 0.25, 0.1849], ["C", "2e", 0.0604, 0.25, 0.9037], ["C", "2e", 0.0607, 0.25, 0.7171], ["C", "2e", 0.2298, 0.25, 0.7536], ["C", "2e", 0.3044, 0.25, 0.3233], ["C", "2e", 0.3635, 0.25, 0.6878], ["C", "2e", 0.7042, 0.25, 0.9721], ["C", "2e", 0.7537, 0.25, 0.4277], ["C", "2e", 0.7714, 0.25, 0.2306], ["C", "2e", 0.8864, 0.25, 0.1542], ["C", "2e", 0.9638, 0.25, 0.8021], ["H", "2e", 0.0128, 0.25, 0.6311], ["H", "2e", 0.3205, 0.25, 0.5992], ["H", "2e", 0.3635, 0.25, 0.2502], ["H", "2e", 0.6083, 0.25, 0.0248], ["H", "2e", 0.6245, 0.25, 0.3912], ["H", "2e", 0.8294, 0.25, 0.7893], ["H", "4f", 0.2181, 0.6117, 0.5222], ["H", "4f", 0.3072, 0.6112, 0.0789], ["H", "4f", 0.3416, 0.1114, 0.3712], ["O", "2e", 0.0832, 0.25, 0.468], ["O", "2e", 0.5112, 0.25, 0.7242], ["O", "2e", 0.6196, 0.25, 0.2109], ["N", "2e", 0.1253, 0.25, 0.2915], ["N", "2e", 0.1389, 0.25, 0.0987], ["N", "2e", 0.854, 0.25, 0.339], ["N", "2e", 0.8638, 0.25, 0.042], ["S", "2e", 0.2701, 0.25, 0.8933]], "relaxed_in": "r²SCAN+rVV10", "starting_structure": "a measured one from the Crystallography Open Database"}, "values": {"electron_mass_mₑ": 22, "electron_masses_by_direction_mₑ": {"along b": 14, "along a": 17, "normal to the ab plane": "over 50"}, "electron_density_of_states_mass_mₑ": 14, "effective_density_of_conduction_states_at_300_K_per_cm3": 1.3e+21, "conduction_bottom_at": "near k = (0.5, 0.25, −0.5)", "distance_to_the_next_conduction_band_eV": 0.0, "hole_mass_mₑ": 3.1, "hole_masses_by_direction_mₑ": {"along b": 1.9, "along c": 2.5, "normal to the bc plane": "over 50"}, "hole_density_of_states_mass_mₑ": 3.9, "effective_density_of_valence_states_at_300_K_per_cm3": 2e+20, "valence_top_at": "zone-boundary point k = (0.5, 0, 0)", "distance_to_the_next_valence_band_eV": 0.38}, "ground_state": {"method": "r²SCAN+rVV10", "program": "dft", "energy_above_hull_meV_per_atom": 214, "magnetic_order": "none"}, "notes_on_the_results": {"notes": ["Electrons, whose edge lies at a point near k = (0.5, 0.25, −0.5): 14.4 mₑ along b, 16.8 along a and 110 normal to the ab plane, with a harmonic mean of 21.8. Their density-of-states mass, with all bands and valleys, is 14.2 mₑ. At the edge's own wavevector, the next band lies 0.10 eV higher. Among the states within 0.1 eV of the edge, that vertical distance falls to zero.", "Holes, whose edge lies at the zone-boundary point k = (0.5, 0, 0): 1.86 mₑ along b, 2.45 along c and 160 normal to the bc plane, with a harmonic mean of 3.15. Their density-of-states mass, with all bands and valleys, is 3.92 mₑ. At the edge's own wavevector, the next band lies 0.50 eV lower. Among the states within 0.1 eV of the edge, that vertical distance falls to about 0.38 eV.", "The remaining notes are on the crystal's structure and ground state.", "Its volume ends 6% smaller than in the measured structure from which it began. The calculation leaves out thermal and zero-point expansion.", "In our tests on crystals of molecules, so narrow a gap in r²SCAN+rVV10 was typically 25 to 40% narrower than HSE06's, which may itself be too narrow."], "on_the_method": {"known_error": "We have no test on crystals of molecules or on bands as narrow as its electrons' and holes', whose masses depend strongly on the functional, and whose real carriers often hop as small polarons."}}, "run_times": {"this_property": ["r²SCAN+rVV10 single point with band energies, 6 runs (66 atoms, 18 k-points): from 12 s (bands at 1 k-point) to 99 s (bands at 184 k-points) on 16 vCPUs, summing to 4.6 min.", "BoltzTraP2, band interpolation and Boltzmann transport (66 atoms, 4 bands, 231 irreducible k-points): 2 s on 4 vCPUs (AMD EPYC).", "Together these used 74 vCPU-minutes."]}}